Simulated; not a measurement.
{"material": "amorphous SiO₂/largely crystalline HfO₂ with an oxide layer of 75% Po and 25% Ra", "family": "dipole layers between amorphous silica and largely crystalline hafnia", "design": {"dopant": "Ra", "codopant": "Po", "share": 75}, "added_cations_1e14_per_cm2": {"Po": 5.44, "Ra": 1.81}, "method": "Learned potentials made this structure. NEP89 quenched the two films, and PET-MAD relaxed them, and then, with every mass set to 25 u, melted the middle of the stack at 5000 K, held it at 3200 K for 4.5 ps, cooled it to 1400 K in 9 ps and then to 100 K, and relaxed it. r²SCAN at 500 eV (PAW, Γ point, dipole correction) then relaxed it for up to 12 steps, towards 0.12 eV/Å. Atoms tagged 0 stayed where the potentials put them, and those tagged 2 moved as one body. The undoped stacks' and crystalline oxides' values were calculated beforehand in the DFT code, with the same PAW files. A threshold shift is the vacuum step of a blank, which is the same stack with a layer of HfO₂, less this stack's.", "check_against_measurements": "This method missed its check: for six elements, differences between mean shifts were 0.32 V off, where 0.25 was allowed and predicting no change gives 0.44. That supports a large change's direction, and not its size. The other quantities are unchecked. No measured shift was compared for Po. No measured shift was compared for Ra.", "limits": "There is no silicon channel, gate metal or fixed charge, and the layer was put at the interface by hand. The potentials have no explicit long-range electrostatics. PET-MAD's energies favour large dipoles more than r²SCAN's do, so it probably exaggerates differences between layers. The slab's free faces can set its gap. The melt's height is fixed by an assumed volume for each oxide, which the added thickness mostly repeats.", "note": "This is one small glass. Its step scatters from glass to glass by 0.6 to 1.2 V, depending on the layer, so only the mean of many is a prediction. A state's shares are as the DFT code divides it among the atoms, and another division would give other shares.", "zero_of_the_shifts": "The blank only adds HfO₂ to HfO₂, which should shift nothing, yet its vacuum step lies 0.26 ± 0.05 V from that of the stack with no layer, for an unknown cause. So the zero of these shifts is unsure by about that much, and those from the blank were mostly more negative than the measured ones.", "threshold_shift_of_all_cells_V": {"mean": -1.266, "standard_error": 0.074, "cells": 126, "mean_from_the_stack_with_no_layer": -0.997}, "r2SCAN": {"vacuum_step_hafnia_less_silica_eV": 0.349, "slab_gap_eV": 2.223, "highest_filled_state_shares": {"Si": 0.0, "O": 0.95, "Hf": 0.05, "Po": 0.0, "Ra": 0.0}, "lowest_empty_state_shares": {"Si": 0.01, "O": 0.46, "Hf": 0.03, "Po": 0.51, "Ra": 0.0}, "threshold_shift_V": -1.893, "largest_force_left_eV_per_angstrom": 0.236, "dopants": {"Po": {"effective_coordination_number": 4.14, "oxygen_bond_angstrom": 2.121, "share_of_its_oxygens_on_Si": 0.16, "share_of_its_oxygens_on_Hf": 0.63}, "Ra": {"effective_coordination_number": 7.5, "oxygen_bond_angstrom": 2.855, "share_of_its_oxygens_on_Si": 0.0, "share_of_its_oxygens_on_Hf": 1.0}}, "Si_O_Si_bridges": 45, "oxygens_on_one_Si": 6, "O_O_bonds": 0}, "structure_from_the_learned_potentials": {"cell_angstrom": [10.5, 10.5, 30.0], "elements": "Si O Si Si Si O O O O Si O O Si O O O O O Si O O Si O O Si Si O Si O Si O O O O Si O O Si O Si O O O Si Si O Si Si Si O Si O O O Si O O O O O O O O Si O O O O O Si O O Hf O Hf O O O O O O Hf O O O Hf Hf O Hf O O Hf Hf Hf O O Hf O Hf O O Hf Hf Hf O Hf O O O Hf O O Hf Hf Hf O O O O O O Hf O O Hf O O O O O O O O O O Hf O O Hf Hf O O O O O Po O O Po O Po Po O O O Ra O O O O Ra Po Po O O O", "tags": "0000100111000100000111001101100111011011100001101100001110011011110010002212121222122121222221112111211221222211221221211221112222211111121111111111111111111111111111", "positions_angstrom": [[8.664, 9.329, 6.434], [10.185, 8.838, 6.373], [7.684, 6.596, 6.287], [7.259, 2.282, 8.713], [8.822, 8.991, 11.263], [2.057, 10.131, 6.355], [5.978, 1.662, 7.92], [2.612, 5.738, 11.561], [4.324, 7.695, 12.035], [2.775, 2.349, 9.324], [9.453, 3.037, 5.441], [3.985, 9.291, 7.831], [4.941, 5.082, 6.461], [10.007, 9.555, 10.309], [10.035, 4.465, 7.69], [1.264, 8.725, 8.419], [8.048, 9.364, 7.954], [1.68, 3.224, 8.487], [7.469, 8.053, 8.754], [2.338, 1.812, 10.812], [3.553, 7.325, 9.635], [2.213, 0.423, 11.654], [6.226, 5.941, 5.944], [8.746, 0.332, 5.824], [5.231, 4.382, 9.392], [3.925, 6.506, 10.987], [8.416, 2.32, 7.598], [8.024, 1.384, 11.636], [4.104, 3.234, 9.581], [5.539, 1.998, 6.374], [4.389, 0.881, 6.103], [0.271, 6.005, 12.708], [0.813, 7.405, 10.616], [7.73, 1.575, 10.063], [3.386, 0.126, 7.145], [9.485, 1.939, 12.068], [0.525, 4.895, 10.169], [2.026, 5.938, 6.308], [8.02, 10.263, 11.795], [4.67, 9.338, 11.957], [6.712, 3.747, 9.248], [6.88, 1.986, 5.451], [7.811, 8.13, 5.686], [4.512, 8.522, 9.132], [0.859, 4.606, 8.604], [6.928, 1.931, 12.714], [10.322, 1.351, 13.36], [1.22, 8.806, 6.798], [1.01, 5.971, 11.272], [5.084, 5.412, 10.669], [9.922, 4.499, 6.061], [8.8, 5.603, 5.665], [1.813, 5.718, 7.909], [5.887, 7.891, 8.613], [9.933, 7.112, 13.626], [9.297, 8.166, 12.57], [5.857, 9.447, 13.033], [4.932, 5.23, 8.064], [3.539, 5.602, 5.842], [2.085, 9.712, 10.598], [0.999, 0.419, 12.695], [0.9, 5.006, 5.544], [4.906, 9.543, 10.361], [0.908, 8.848, 9.95], [7.902, 8.042, 10.312], [8.783, 6.376, 14.503], [4.967, 3.49, 6.15], [1.839, 7.519, 6.055], [3.571, 10.455, 12.452], [8.409, 1.913, 6.027], [7.998, 6.759, 7.902], [3.024, 1.074, 8.388], [6.361, 5.201, 23.034], [7.473, 3.452, 22.743], [7.209, 10.355, 20.294], [10.194, 10.449, 22.546], [6.245, 3.377, 18.485], [7.804, 1.702, 24.557], [0.377, 7.695, 14.846], [4.995, 1.699, 24.509], [10.193, 3.444, 22.541], [3.697, 10.449, 24.132], [9.306, 0.5, 14.319], [2.225, 10.448, 22.74], [7.474, 10.454, 22.744], [0.622, 9.016, 16.842], [1.109, 1.698, 23.022], [6.368, 5.181, 20.873], [1.111, 8.699, 23.025], [2.553, 8.7, 24.555], [2.552, 1.701, 24.548], [8.949, 3.449, 24.13], [1.111, 5.198, 23.024], [4.728, 2.251, 17.358], [6.639, 9.968, 18.484], [0.702, 7.025, 17.664], [6.362, 8.703, 23.032], [0.736, 5.005, 15.698], [2.68, 6.38, 18.136], [1.859, 4.602, 18.489], [4.945, 10.452, 22.549], [5.206, 6.808, 20.29], [9.788, 6.216, 16.309], [8.948, 10.451, 24.132], [7.806, 5.2, 24.559], [1.278, 3.113, 15.886], [10.247, 1.7, 24.502], [4.995, 5.2, 24.508], [2.223, 6.949, 22.741], [6.359, 1.702, 23.033], [2.946, 3.898, 14.346], [0.529, 10.032, 18.469], [3.698, 6.948, 24.133], [3.695, 3.449, 24.132], [10.471, 10.447, 20.329], [10.192, 6.948, 22.542], [4.995, 8.698, 24.505], [3.407, 5.851, 16.371], [2.552, 5.199, 24.554], [8.823, 9.246, 20.422], [6.245, 1.645, 20.885], [8.951, 6.949, 24.133], [7.805, 8.705, 24.559], [10.448, 2.36, 17.154], [5.288, 3.466, 20.383], [3.485, 7.548, 19.617], [4.944, 6.949, 22.549], [10.247, 5.197, 24.498], [4.944, 3.449, 22.55], [2.224, 3.451, 22.737], [10.247, 8.694, 24.501], [8.427, 5.177, 17.368], [3.702, 4.69, 20.714], [6.071, 8.681, 20.882], [3.004, 2.655, 16.673], [6.31, 5.278, 17.481], [6.767, 7.028, 18.779], [7.473, 6.952, 22.749], [7.176, 8.445, 17.384], [2.078, 3.687, 20.215], [1.105, 8.954, 20.927], [5.071, 1.571, 15.179], [9.085, 8.237, 16.94], [0.935, 5.082, 20.955], [1.201, 1.676, 20.768], [3.481, 9.986, 15.764], [6.524, 9.226, 15.572], [3.888, 2.438, 19.304], [4.942, 3.48, 14.141], [6.341, 6.849, 16.213], [7.166, 0.662, 14.605], [6.065, 7.55, 14.234], [4.11, 7.942, 14.707], [1.511, 0.032, 15.772], [4.701, 5.598, 18.569], [9.409, 6.547, 20.174], [0.528, 2.511, 14.185], [4.228, 0.293, 17.501], [8.773, 1.15, 19.501], [2.631, 8.507, 16.987], [3.431, 10.14, 20.104], [2.822, 6.123, 14.522], [8.611, 2.535, 17.974], [7.46, 1.543, 16.585], [5.546, 3.944, 16.049], [4.81, 5.649, 13.838]]}, "structure_after_r2SCAN": {"cell_angstrom": [10.5, 10.5, 30.0], "elements": "Si O Si Si Si O O O O Si O O Si O O O O O Si O O Si O O Si Si O Si O Si O O O O Si O O Si O Si O O O Si Si O Si Si Si O Si O O O Si O O O O O O O O Si O O O O O Si O O Hf O Hf O O O O O O Hf O O O Hf Hf O Hf O O Hf Hf Hf O O Hf O Hf O O Hf Hf Hf O Hf O O O Hf O O Hf Hf Hf O O O O O O Hf O O Hf O O O O O O O O O O Hf O O Hf Hf O O O O O Po O O Po O Po Po O O O Ra O O O O Ra Po Po O O O", "tags": "0000100111000100000111001101100111011011100001101100001110011011110010002212121222122121222221112111211221222211221221211221112222211111121111111111111111111111111111", "positions_angstrom": [[8.664, 9.329, 6.434], [10.185, 8.838, 6.373], [7.684, 6.596, 6.287], [7.259, 2.282, 8.713], [8.809, 8.927, 11.275], [2.057, 10.131, 6.355], [5.978, 1.662, 7.92], [2.6, 5.672, 11.503], [4.266, 7.663, 12.019], [2.774, 2.348, 9.326], [9.453, 3.037, 5.441], [3.985, 9.291, 7.831], [4.941, 5.082, 6.461], [10.005, 9.501, 10.339], [10.035, 4.465, 7.69], [1.264, 8.725, 8.419], [8.048, 9.364, 7.954], [1.68, 3.224, 8.487], [7.469, 8.053, 8.754], [2.336, 1.803, 10.805], [3.55, 7.317, 9.61], [2.215, 0.414, 11.653], [6.226, 5.941, 5.944], [8.746, 0.332, 5.824], [5.231, 4.38, 9.391], [3.9, 6.482, 10.961], [8.416, 2.32, 7.598], [8.022, 1.336, 11.644], [4.106, 3.23, 9.586], [5.539, 1.998, 6.374], [4.389, 0.881, 6.103], [0.239, 5.902, 12.648], [0.847, 7.378, 10.61], [7.755, 1.581, 10.059], [3.386, 0.126, 7.145], [9.482, 1.859, 12.114], [0.476, 4.877, 10.145], [2.026, 5.938, 6.308], [7.984, 10.202, 11.749], [4.666, 9.298, 11.957], [6.711, 3.746, 9.242], [6.88, 1.986, 5.451], [7.811, 8.13, 5.686], [4.512, 8.522, 9.132], [0.859, 4.606, 8.604], [6.902, 1.821, 12.706], [10.292, 1.233, 13.427], [1.22, 8.806, 6.798], [1.003, 5.93, 11.241], [5.088, 5.415, 10.658], [9.922, 4.499, 6.061], [8.8, 5.603, 5.665], [1.813, 5.718, 7.909], [5.887, 7.891, 8.613], [9.862, 6.95, 13.587], [9.24, 8.06, 12.57], [5.851, 9.328, 13.02], [4.932, 5.23, 8.064], [3.539, 5.602, 5.842], [2.082, 9.704, 10.593], [1.029, 0.405, 12.71], [0.9, 5.006, 5.544], [4.907, 9.522, 10.363], [0.913, 8.828, 9.957], [7.907, 7.986, 10.3], [8.724, 6.15, 14.413], [4.967, 3.49, 6.15], [1.839, 7.519, 6.055], [3.588, 10.444, 12.426], [8.409, 1.913, 6.027], [7.998, 6.759, 7.902], [3.024, 1.074, 8.388], [6.245, 4.705, 22.842], [7.356, 2.955, 22.552], [7.091, 9.915, 20.158], [10.078, 9.953, 22.354], [6.24, 2.967, 18.329], [7.687, 1.206, 24.366], [0.326, 7.458, 14.799], [4.878, 1.203, 24.318], [10.077, 2.948, 22.35], [3.58, 9.952, 23.941], [9.251, 0.274, 14.221], [2.108, 9.952, 22.549], [7.358, 9.957, 22.552], [0.584, 8.649, 16.771], [0.993, 1.202, 22.831], [6.218, 4.712, 20.696], [0.995, 8.202, 22.834], [2.436, 8.203, 24.363], [2.436, 1.205, 24.357], [8.833, 2.952, 23.939], [0.995, 4.701, 22.832], [4.787, 1.768, 17.167], [6.577, 9.578, 18.319], [0.72, 6.568, 17.584], [6.246, 8.207, 22.84], [0.77, 4.767, 15.566], [2.575, 5.755, 18.16], [1.764, 3.873, 18.119], [4.829, 9.955, 22.358], [5.135, 6.39, 20.159], [9.74, 5.857, 16.23], [8.832, 9.955, 23.941], [7.689, 4.704, 24.368], [1.293, 2.858, 16.088], [10.13, 1.203, 24.31], [4.879, 4.704, 24.316], [2.107, 6.452, 22.55], [6.242, 1.206, 22.841], [2.86, 3.658, 14.311], [0.522, 9.7, 18.358], [3.581, 6.452, 23.942], [3.578, 2.952, 23.941], [10.352, 9.949, 20.2], [10.076, 6.451, 22.35], [4.879, 8.202, 24.313], [3.367, 5.546, 16.352], [2.436, 4.702, 24.362], [8.693, 8.79, 20.2], [6.12, 1.194, 20.686], [8.835, 6.453, 23.942], [7.689, 8.209, 24.367], [10.361, 1.991, 17.173], [5.153, 3.009, 20.196], [3.384, 7.03, 19.495], [4.828, 6.453, 22.357], [10.131, 4.701, 24.307], [4.828, 2.953, 22.358], [2.108, 2.954, 22.545], [10.131, 8.198, 24.31], [8.387, 4.765, 17.204], [3.484, 4.118, 20.48], [5.954, 8.228, 20.686], [3.041, 2.017, 16.348], [6.253, 4.89, 17.366], [6.678, 6.599, 18.61], [7.357, 6.456, 22.557], [7.136, 8.056, 17.269], [1.885, 3.092, 20.023], [0.946, 8.418, 20.731], [5.121, 1.254, 14.944], [9.063, 7.785, 16.95], [0.822, 4.562, 20.646], [1.112, 1.179, 20.602], [3.265, 9.725, 15.59], [6.731, 8.864, 15.413], [3.859, 1.939, 19.014], [4.831, 3.189, 14.02], [6.27, 6.492, 16.071], [7.111, 0.344, 14.506], [5.964, 7.241, 14.158], [4.091, 7.731, 14.69], [1.28, -0.306, 15.663], [4.642, 5.076, 18.477], [9.329, 6.211, 19.964], [0.417, 2.331, 14.374], [4.341, -0.193, 17.22], [8.667, 0.726, 19.403], [2.577, 8.228, 16.792], [3.316, 9.712, 19.868], [2.708, 5.798, 14.545], [8.511, 2.144, 17.956], [7.349, 1.224, 16.502], [5.485, 3.611, 15.902], [4.724, 5.396, 13.788]]}, "run_times": ["melt and quench of 2 cells with the learned potential PET-MAD, 64 runs (166 atoms): 2,063 to 6,003 s each on 4 vCPUs (AMD EPYC, Intel Xeon).", "r²SCAN relaxation, 128 runs (166 atoms): 557 to 3,109 s each on 16 vCPUs (AMD EPYC, Intel Xeon).", "HSE06 single point, 4 runs (166 atoms): 847 to 1,569 s each on 16 vCPUs (AMD EPYC, Intel Xeon)."]}